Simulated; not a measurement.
{"formula": "TaSBr", "space_group": "F-43m", "property": "relaxed structure and formation energy", "method": {"name": "r²SCAN", "program": "dft", "known_error": "On oxides and halides in our tests, it missed measured formation enthalpies by 0.07 eV per atom and volumes by 1% on average. Its competing phases and elements may have used any of our builds. Put on one zero, their energies agreed within 0.13 meV per atom in nine of ten, but about one magnetic run in fifty ended in another state."}, "notes": ["A learned potential took the relaxation's first steps, and DFT finished it. No distortion of lower symmetry was looked for, except any that an order of spins or orbitals brings, so the crystal may be unstable against one.", "The values with spin–orbit coupling rest on a further run, with no atom moved and the spins started along c. All the others leave it out.", "The hull is built from a list of measured and predicted phases of these elements, in the same method. Most of those were relaxed by a learned potential and then loosely by DFT, which in a few left the potential's cell as it was.", "In our tests the cohesive energies of 22 transition metals missed by 0.4 eV per atom on average, and a compound carries its elements' errors in proportion.", "The formation energy is relative to bcc Ta, orthorhombic S₈ and solid Br₂.", "Our list of phases has no other structure of this formula, so none was compared.", "The magnetic orders were compared without spin–orbit coupling, which is strong on Ta, and can change which is lowest.", "r²SCAN can choose the wrong magnetic order, or give one to a crystal that really has none."], "caution": "Some of these results are doubtful; see the notes after them.", "values": {"formation_energy_eV_per_atom": -1.127, "energy_above_hull_meV_per_atom": 32, "cohesive_energy_eV_per_atom": 5.21, "band_gap_eV": 0.31, "gap_is_direct": false, "least_direct_gap_eV": 0.72, "density_g_per_cm3": 7.16, "volume_Å3_per_atom": 22.65, "magnetic_order": "ferromagnetic", "kind_of_order_is_decided_in_this_method": false, "net_moment_μB_per_formula_unit": 0.5, "formation_energy_with_spin_orbit_eV_per_atom": -1.121, "band_gap_with_spin_orbit_eV": 0.3, "dimensions_of_bonding": 3, "is_polar": false, "nearest_neighbours_Å": {"Ta–S": 2.4, "Ta–Br": 2.82}, "neighbours": {"Ta": "3 S at 2.40 Å, 3 Br at 2.82 Å and 3 Ta at 2.90 Å [TaS₃Br₃ octahedron, angles 77 to 104°]", "S": "3 Ta at 2.40 Å", "Br": "3 Ta at 2.82 Å"}, "lowest_mixture_of_other_formulas": [{"formula": "Ta5S8", "space_group": "P6_3/mmc", "share_of_atoms": 0.51, "formation_energy_eV_per_atom": -1.24, "structure_is_by_analogy": true}, {"formula": "Ta2Br5", "space_group": "Ia-3d", "share_of_atoms": 0.275, "formation_energy_eV_per_atom": -1.056, "structure_is_from": "the Materials Project"}, {"formula": "Ta3SBr7", "space_group": "P3m1", "share_of_atoms": 0.216, "formation_energy_eV_per_atom": -1.1, "structure_is_by_analogy": true}], "energy_above_that_mixture_meV_per_atom": 32}, "structure": {"cell": {"a": 10.283}, "sites": [["Ta", "16e", 0.0998, 0.0998, 0.0998], ["S", "16e", 0.8701, 0.8701, 0.8701], ["Br", "16e", 0.371, 0.371, 0.371]], "relaxed_in": "r²SCAN", "before_relaxation": {"source": "a calculated one, made by putting other elements into a structure from the Materials Project or the Crystallography Open Database and relaxing it with the learned potential PET-OMat", "space_group": "F-43m", "cell": {"a": 10.308}, "sites": [["Ta", "16e", 0.1009, 0.1009, 0.1009], ["S", "16e", 0.8704, 0.8704, 0.8704], ["Br", "16e", 0.3713, 0.3713, 0.3713]]}}, "notes_on_the_results": {"notes": ["Another state ties with parallel spins, which are shown by convention.", "The lowest orders that were compared lie within 1 meV per magnetic atom of each other, so in this method the crystal would order only below about 10 K, if at all, unless other pairs of spins couple more strongly.", "Through its 3 S and 3 Br, Ta shares edges with 6 Ta.", "The magnetic order is undecided, since the lowest states are too close to rank with confidence.", "A distortion to a lower symmetry strains the crystal by up to 1.9% and shifts atoms by up to 0.09 Å, which is averaged out in the structure that is given. Before that averaging, 3/4 of Ta has 3 S (2 at 2.39 and 1 at 2.41 Å) and 1/4 has 3 S at 2.43 Å.", "The band gap runs from the top of the valence bands at X in the majority spin to the bottom of the conduction bands at X in the other. The least direct gap within one spin lies at L.", "Without a U, the gap in r²SCAN of a compound with moments on an open d shell can be several times too narrow."]}, "run_times": {"relaxation_and_ground_state": ["The learned potential PET-MAD, first guess at the structure, which DFT may not use (12 atoms): 10 s on 4 vCPUs (AMD EPYC).", "r²SCAN single point, 28 runs: from 6 s (12 atoms, 5×5×5 k-mesh, light settings) to 50 s (12 atoms, 4×4×4 k-mesh, spin-polarised, light settings) on 4 vCPUs, summing to 11 min.", "r²SCAN relaxation, 3 runs (spin-polarised): from 37 s (12 atoms, 5×5×5 k-mesh, 5 steps) to 2.7 min (24 atoms, 72 k-points, 8 steps) on 4 vCPUs (Intel Xeon), summing to 4.5 min.", "r²SCAN single point (12 atoms, 50 k-points, spin-polarised, light settings): 20 s on 4 vCPUs (AMD EPYC 9R45).", "r²SCAN single point with band energies, 3 runs (12 atoms, spin-polarised): from 15 s (50 k-points, bands at 14 k-points) to 48 s (5×5×5 k-mesh, bands at 63 k-points) on 4 vCPUs, summing to 91 s.", "r²SCAN+SOC single point with band energies (12 atoms, 50 k-points, bands at 14 k-points): 3.7 min on 4 vCPUs (Intel Xeon 6975P-C).", "Together these used 85 vCPU-minutes."]}}